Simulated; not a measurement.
{"formula": "Ti2ON2", "space_group": "P1", "property": "relaxed structure and formation energy", "method": {"name": "r²SCAN", "program": "dft", "known_error": "On compounds other than oxides and halides in our tests, it missed measured formation enthalpies by 0.06 eV per atom and volumes by 1.6% on average. Its competing phases and elements may have used any of our builds. Put on one zero, their energies agreed within 0.13 meV per atom in nine of ten, but about one magnetic run in fifty ended in another state."}, "notes": ["A learned potential took the relaxation's first steps, and DFT finished it. No distortion of lower symmetry was looked for, except any that an order of spins or orbitals brings, so the crystal may be unstable against one.", "The hull is built from a list of measured and predicted phases of these elements, in the same method. Most of those were relaxed by a learned potential and then loosely by DFT, which in a few left the potential's cell as it was.", "In our tests the cohesive energies of 22 transition metals missed by 0.4 eV per atom on average, and a compound carries its elements' errors in proportion.", "A label such as Ti1 counts that element's sites, in the structure's order.", "The formation energy is relative to ω-Ti (lower in r²SCAN than its usual form), O₂ molecules and N₂ molecules.", "The gap in r²SCAN is typically 20 to 30% too narrow, by our tests."], "values": {"formation_energy_eV_per_atom": -2.128, "energy_above_hull_meV_per_atom": 64, "cohesive_energy_eV_per_atom": 6.49, "band_gap_eV": 1.27, "gap_is_direct": true, "least_direct_gap_eV": 1.27, "density_g_per_cm3": 4.43, "volume_Å3_per_atom": 10.48, "magnetic_order": "none", "dimensions_of_bonding": 3, "is_polar": true, "nearest_neighbours_Å": {"Ti–N": 1.92, "Ti–O": 1.96}, "neighbours": {"Ti1, Ti2, Ti8, Ti9, Ti12 and Ti13": "4 N at 1.92 to 2.12 Å and 2 O at 2.06 to 2.17 Å", "Ti3, Ti4 and Ti14": "3 N at 1.94 to 2.11 Å and 3 O at 1.96 to 2.13 Å", "Ti5 and Ti15": "2 O at 1.98 to 2.08 Å and 4 N at 2.00 to 2.06 Å", "Ti6, Ti7 and Ti11": "5 N at 1.96 to 2.12 Å and 1 O at 2.08 to 2.13 Å", "Ti10": "2 O at 1.99 and 2.04 Å and 4 N at 1.99 to 2.06 Å [TiO₂N₄ octahedron, angles 80 to 99°]", "Ti16": "4 N at 1.96 to 2.07 Å and 2 O at 2.09 Å", "O1, O2, O3, O4, O5, O6 and O7": "4 Ti at 1.96 to 2.17 Å", "O8": "4 Ti (2 at 2.05, 1 at 2.10 and 1 at 2.14 Å)", "N1, N2, N3, N4, N5, N6, N7, N8, N9, N10, N11, N12, N13, N14, N15 and N16": "4 Ti at 1.92 to 2.12 Å"}, "shortest_distances_of_other_pairs_Å": {"Ti–Ti": 2.95}, "lowest_mixture_of_other_formulas": [{"formula": "Ti8N9", "space_group": "P-1", "share_of_atoms": 0.637, "formation_energy_eV_per_atom": -1.872, "structure_is_from": "our own calculations"}, {"formula": "TiO2", "space_group": "I4_1/amd", "share_of_atoms": 0.3, "formation_energy_eV_per_atom": -3.326, "structure_is_from": "the Materials Project"}, {"formula": "N2", "space_group": "Pa-3", "share_of_atoms": 0.062, "formation_energy_eV_per_atom": -0.016, "structure_is_from": "the Materials Project"}], "energy_above_that_mixture_meV_per_atom": 64}, "structure": {"cell": {"a": 8.15, "b": 8.168, "c": 8.166, "alpha": 109.38, "beta": 109.48, "gamma": 109.44}, "sites": [["Ti", "1a", 0, 0, 0], ["Ti", "1a", 0.0007, 0.4942, 0.5009], ["Ti", "1a", 0.0442, 0.7429, 0.2782], ["Ti", "1a", 0.2116, 0.44, 0.2412], ["Ti", "1a", 0.2434, 0.7775, 0.0245], ["Ti", "1a", 0.2547, 0.282, 0.5289], ["Ti", "1a", 0.2902, 0.0234, 0.7282], ["Ti", "1a", 0.4684, 0.2388, 0.2024], ["Ti", "1a", 0.4883, 0.4701, 0.9682], ["Ti", "1a", 0.5037, 0.9868, 0.4914], ["Ti", "1a", 0.5325, 0.731, 0.7833], ["Ti", "1a", 0.6937, 0.9422, 0.2331], ["Ti", "1a", 0.7386, 0.1809, 0.9475], ["Ti", "1a", 0.7618, 0.7018, 0.4525], ["Ti", "1a", 0.7927, 0.5304, 0.7404], ["Ti", "1a", 0.9617, 0.2314, 0.7002], ["O", "1a", 0.222, 0.9709, 0.9354], ["O", "1a", 0.2762, 0.7117, 0.2553], ["O", "1a", 0.457, 0.499, 0.2232], ["O", "1a", 0.7204, 0.2591, 0.7153], ["O", "1a", 0.7675, 0.7596, 0.7145], ["O", "1a", 0.7732, 0.7155, 0.2162], ["O", "1a", 0.9566, 0.2118, 0.4366], ["O", "1a", 0.9573, 0.4524, 0.2135], ["N", "1a", 0.0043, 0.2195, 0.9472], ["N", "1a", 0.0369, 0.7604, 0.539], ["N", "1a", 0.0488, 0.5239, 0.7615], ["N", "1a", 0.2241, 0.2513, 0.76], ["N", "1a", 0.2349, 0.2108, 0.2589], ["N", "1a", 0.2603, 0.0199, 0.4726], ["N", "1a", 0.2727, 0.5326, 0.524], ["N", "1a", 0.4511, 0.7096, 0.9792], ["N", "1a", 0.493, 0.9385, 0.7122], ["N", "1a", 0.5068, 0.0332, 0.2595], ["N", "1a", 0.5407, 0.4745, 0.7538], ["N", "1a", 0.5501, 0.2606, 0.002], ["N", "1a", 0.724, 0.4397, 0.4486], ["N", "1a", 0.7359, 0.9461, 0.4985], ["N", "1a", 0.7756, 0.9968, 0.0413], ["N", "1a", 0.9898, 0.7487, 0.0283]], "relaxed_in": "r²SCAN", "before_relaxation": {"source": "a calculated one from the Materials Project", "space_group": "P1", "cell": {"a": 8.208, "b": 8.224, "c": 8.224, "alpha": 109.44, "beta": 109.47, "gamma": 109.39}, "sites": [["Ti", "1a", 0, 0, 0], ["Ti", "1a", 0.0006, 0.4944, 0.5007], ["Ti", "1a", 0.0458, 0.7438, 0.2794], ["Ti", "1a", 0.2112, 0.4385, 0.2419], ["Ti", "1a", 0.2436, 0.7781, 0.0256], ["Ti", "1a", 0.2549, 0.2828, 0.5299], ["Ti", "1a", 0.2913, 0.0242, 0.7279], ["Ti", "1a", 0.4677, 0.2387, 0.2011], ["Ti", "1a", 0.489, 0.47, 0.9673], ["Ti", "1a", 0.5041, 0.9864, 0.4913], ["Ti", "1a", 0.5333, 0.7309, 0.7841], ["Ti", "1a", 0.6925, 0.941, 0.2327], ["Ti", "1a", 0.7385, 0.1796, 0.9466], ["Ti", "1a", 0.7616, 0.7007, 0.4513], ["Ti", "1a", 0.7946, 0.5318, 0.741], ["Ti", "1a", 0.9607, 0.2312, 0.6993], ["O", "1a", 0.2232, 0.9711, 0.9352], ["O", "1a", 0.2762, 0.711, 0.2556], ["O", "1a", 0.4574, 0.4986, 0.2239], ["O", "1a", 0.721, 0.2596, 0.7159], ["O", "1a", 0.7676, 0.7598, 0.714], ["O", "1a", 0.7735, 0.7164, 0.2163], ["O", "1a", 0.9563, 0.2105, 0.4365], ["O", "1a", 0.9573, 0.4515, 0.2136], ["N", "1a", 0.0049, 0.2185, 0.9468], ["N", "1a", 0.0377, 0.7608, 0.5394], ["N", "1a", 0.0502, 0.5245, 0.7623], ["N", "1a", 0.2246, 0.2523, 0.7609], ["N", "1a", 0.235, 0.2096, 0.2596], ["N", "1a", 0.2608, 0.0207, 0.4727], ["N", "1a", 0.273, 0.533, 0.5248], ["N", "1a", 0.4502, 0.709, 0.9786], ["N", "1a", 0.4925, 0.9371, 0.7116], ["N", "1a", 0.5068, 0.0337, 0.2607], ["N", "1a", 0.5419, 0.4746, 0.7538], ["N", "1a", 0.5514, 0.2609, 0.0019], ["N", "1a", 0.7246, 0.4387, 0.4481], ["N", "1a", 0.7351, 0.945, 0.4988], ["N", "1a", 0.7755, 0.9964, 0.0419], ["N", "1a", 0.9902, 0.7496, 0.0291]]}}, "notes_on_the_results": {"notes": ["Through its 1 to 3 O and 3 to 5 N, each Ti shares edges with 6 Ti, and corners with 6 Ti (Ti–N/O–Ti 121 to 131°).", "The TiO₂ in the mixture lies 14 meV per atom below its usual form, which is in space group P4_2/mnm (COD 9001681).", "Another structure of this formula, one from the Materials Project in space group P1 too, lies 5 meV per atom below the crystal, which counts as a tie, and has nearly the same volume.", "No lower state came from starting with parallel or opposed spins.", "The band gap is direct, at Γ."]}, "run_times": {"relaxation_and_ground_state": ["The learned potential PET-MAD, first guess at the structure, which DFT may not use (40 atoms): 13 s on 4 vCPUs (AMD EPYC).", "r²SCAN single point, 4 runs (40 atoms): from 12 s (3×3×3 k-mesh, light settings) to 50 s (3×3×3 k-mesh, spin-polarised) on 16 vCPUs (Intel Xeon), summing to 2.1 min.", "r²SCAN relaxation (40 atoms, 3×3×3 k-mesh, 6 steps): 14 s on 16 vCPUs (AMD EPYC).", "r²SCAN single point with band energies, 2 runs (40 atoms, 3×3×3 k-mesh): 22 s (bands at 7 k-points) and 64 s (bands at 119 k-points) on 16 vCPUs (Intel Xeon).", "Together these used 61 vCPU-minutes."]}}